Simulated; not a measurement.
{"formula": "BaAl2(CO3)2(OH)4·3H2O", "space_group": "P-1", "property": "spin–orbit splittings at the band edges", "method": {"name": "r²SCAN with spin–orbit coupling", "program": "dft", "known_error": "In our tests on 11 semiconductors with no atom heavier than tellurium, r²SCAN's split-off energies were typically 5% under the measured ones (in Carrier and Wei, arXiv:cond-mat/0403409), while its gaps are usually too narrow, and its spin splittings have had only one test against measurement (Sakano et al., arXiv:1205.3005)."}, "notes": ["The bands, and so the gap, were made self-consistent with spin–orbit coupling, with no atom moved.", "The crystal has an inversion, which with time reversal keeps every level twofold, so no band's spins are split.", "The remaining notes are on the crystal's structure and ground state.", "The gap in r²SCAN+rVV10 is typically 20 to 30% too narrow, by our tests."], "structure": {"cell": {"a": 5.633, "b": 9.577, "c": 10.229, "alpha": 116.02, "beta": 95.12, "gamma": 93.28}, "sites": [["Ba", "2i", 0.2238, 0.1368, 0.6712], ["Al", "1a", 0, 0, 0], ["Al", "1c", 0, 0.5, 0], ["Al", "1d", 0.5, 0, 0], ["Al", "1e", 0.5, 0.5, 0], ["H", "2i", 0.0598, 0.214, 0.4039], ["H", "2i", 0.0959, 0.5196, 0.7039], ["H", "2i", 0.1545, 0.7481, 0.499], ["H", "2i", 0.2003, 0.7848, 0.8046], ["H", "2i", 0.2367, 0.4221, 0.417], ["H", "2i", 0.236, 0.2829, 0.0009], ["H", "2i", 0.2542, 0.7061, 0.9657], ["H", "2i", 0.2959, 0.2143, 0.1708], ["H", "2i", 0.347, 0.5601, 0.6781], ["H", "2i", 0.4301, 0.3284, 0.4457], ["C", "2i", 0.28, 0.9568, 0.2281], ["C", "2i", 0.3107, 0.5982, 0.2779], ["O", "2i", 0.0417, 0.8275, 0.546], ["O", "2i", 0.0716, 0.9624, 0.1672], ["O", "2i", 0.0939, 0.5713, 0.2122], ["O", "2i", 0.1819, 0.5764, 0.6596], ["O", "2i", 0.2223, 0.8619, 0.9073], ["O", "2i", 0.2293, 0.3558, 0.9566], ["O", "2i", 0.2598, 0.6253, 0.9985], ["O", "2i", 0.2741, 0.1492, 0.0646], ["O", "2i", 0.2973, 0.9379, 0.3437], ["O", "2i", 0.3063, 0.3242, 0.3693], ["O", "2i", 0.3496, 0.6493, 0.4161], ["O", "2i", 0.4729, 0.9698, 0.1715], ["O", "2i", 0.493, 0.572, 0.2054]], "relaxed_in": "r²SCAN+rVV10", "starting_structure": "a calculated one from the Materials Project"}, "values": {"r²SCAN_gap_without_the_coupling_eV": 6.12, "r²SCAN_gap_with_the_coupling_eV": 6.12, "valence_top_at": "Γ", "conduction_bottom_at": "Γ", "valence_spin_splitting_meV": 0, "valence_spin_splitting_coefficient_α_eV_Å": 0, "conduction_spin_splitting_meV": 0, "conduction_spin_splitting_coefficient_α_eV_Å": 0}, "ground_state": {"method": "r²SCAN+rVV10", "program": "dft", "energy_above_hull_meV_per_atom": 0, "magnetic_order": "none"}, "notes_on_the_results": {"notes": ["Without the coupling, neither edge is a threefold level that lies clear of the other bands, so no split-off energy is given."]}, "run_times": {"this_property": ["r²SCAN single point, 2 runs (56 atoms): 11 s (24 k-points) and 26 s (96 k-points) on 16 vCPUs (AMD EPYC).", "r²SCAN single point with band energies, 2 runs (56 atoms, 24 k-points): 12 s (bands at 7 k-points) and 37 s (bands at 80 k-points) on 16 vCPUs (AMD EPYC).", "r²SCAN+SOC single point with band energies (56 atoms, 24 k-points, with a search for the band edges over many further k-points): 40 s on 16 vCPUs (AMD EPYC).", "Together these used 34 vCPU-minutes."]}}